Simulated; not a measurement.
{"formula": "C2H3N3O5SZn2", "space_group": "Pnma", "property": "effective masses", "method": {"name": "r²SCAN+rVV10 without spin–orbit coupling or phonons, as the bare bands' conductivity masses, averaged over each edge's carriers at 300 K", "program": "The DFT code and BoltzTraP2 26.3.1"}, "notes": ["A carrier's mass is the harmonic mean over directions.", "The distance to the next band is the least at one k-point, among the states within 0.1 eV of the edge.", "Values are capped at 50 mₑ. A heavier mass is only rough, and the interpolation's noise can make it far too light.", "Coordinates of k are in the reciprocal axes of the conventional cell.", "The remaining notes are on the crystal's structure and ground state.", "The gap in r²SCAN+rVV10 is typically 20 to 30% too narrow, by our tests."], "caution": "Some of these results are doubtful; see the notes after them.", "values": {"electron_mass_mₑ": 4.1, "electron_masses_by_direction_mₑ": {"along a": 2.3, "along b": 4.1, "along c": 20}, "electron_density_of_states_mass_mₑ": 6.6, "effective_density_of_conduction_states_at_300_K_per_cm3": 4.3e+20, "conduction_bottom_at": "near k = (0, 0.42, 0)", "distance_to_the_next_conduction_band_eV": 0.0, "hole_mass_mₑ": 3.4, "hole_masses_by_direction_mₑ": {"along b": 1.2, "along c": "over 50", "along a": "over 50"}, "hole_density_of_states_mass_mₑ": 8.1, "effective_density_of_valence_states_at_300_K_per_cm3": 5.8e+20, "valence_top_at": "Γ", "distance_to_the_next_valence_band_eV": 0.0}, "structure": {"cell": {"a": 7.258, "b": 6.784, "c": 13.693}, "sites": [["Zn", "4a", 0, 0, 0], ["Zn", "4c", 0.1847, 0.25, 0.4129], ["C", "8d", 0.1296, 0.0935, 0.2123], ["O", "4c", 0.0263, 0.25, 0.6403], ["O", "4c", 0.3491, 0.25, 0.5275], ["O", "4c", 0.4377, 0.25, 0.0317], ["O", "8d", 0.2468, 0.5734, 0.4138], ["N", "4c", 0.1609, 0.25, 0.2708], ["N", "8d", 0.0824, 0.1492, 0.1237], ["H", "4c", 0.2619, 0.25, 0.5817], ["H", "8d", 0.1382, 0.5575, 0.2361], ["S", "4c", 0.3733, 0.25, 0.9287]], "relaxed_in": "r²SCAN+rVV10", "starting_structure": "a measured one from the Crystallography Open Database"}, "ground_state": {"method": "r²SCAN+rVV10", "program": "dft", "energy_above_hull_meV_per_atom": 164, "magnetic_order": "none"}, "notes_on_the_results": {"notes": ["Holes, whose edge lies at Γ: 1.16 mₑ along b, 56 along c and 160 along a, with a harmonic mean of 3.37. Their density-of-states mass, with all bands and valleys, is 8.13 mₑ. At the edge's own wavevector, the next band lies 0.04 eV lower. Among the states within 0.1 eV of the edge, that vertical distance falls to zero.", "HSE06 puts the conduction bottom at Γ, so the electrons' masses may differ from these."], "on_the_method": {"known_error": "We have no test on bands as narrow as its electrons' and holes', whose masses depend strongly on the functional, and whose real carriers often hop as small polarons."}}, "run_times": {"this_property": ["r²SCAN+rVV10 single point with band energies, 7 runs (64 atoms, 18 k-points): from 11 s (bands at 1 k-point) to 2.0 min (bands at 320 k-points) on 16 vCPUs (AMD EPYC), summing to 7.5 min.", "BoltzTraP2, band interpolation and Boltzmann transport (64 atoms, 10 bands, 439 irreducible k-points): 9 s on 4 vCPUs (AMD EPYC).", "Together these used 2.0 vCPU-hours."]}}